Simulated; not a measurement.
{"formula": "VNi4Pt", "space_group": "P2_1/m", "property": "plasma frequency and Fermi velocity", "method": {"name": "r²SCAN", "program": "The DFT code and BoltzTraP2 26.3.1", "known_error": "In our tests on 28 metals, its plasma frequencies missed the measured ones by 13% in the median and were mostly too high, most of all in the magnets Fe and FeSn, at 1.7 and 2.6 times the measured."}, "notes": ["BoltzTraP2 interpolated the bands from 2886 irreducible k-points. The sums over the Fermi surface are at 300 K, without spin–orbit coupling. The plasma frequency is Drude's, unscreened. All electrons are taken to have one mean free path λ, which isn't calculated. Correlations that make electrons heavier are left out.", "These are the figures of the magnetic order that is given, and can change much with that order.", "The remaining notes are on the crystal's structure and ground state.", "r²SCAN can give a metal moments that are too large, or that the real one lacks, and can choose the wrong order."], "values": {"plasma_frequency_eV": 2.9, "rms_fermi_velocity_1e5_m_per_s": 2.02, "resistivity_times_mean_free_path_1e-16_ohm_m2": 13.3, "lowest_plasma_frequency_eV": 2.47, "highest_plasma_frequency_eV": 3.09, "resistivity_times_mean_free_path_along_best_axis_1e-16_ohm_m2": 10.7, "resistivity_times_mean_free_path_along_worst_axis_1e-16_ohm_m2": 18.6, "spin_polarisation_of_current_percent": 7}, "structure": {"cell": {"a": 5.735, "b": 3.545, "c": 7.254, "beta": 108.67}, "sites": [["V", "2e", 0.1752, 0.25, 0.2976], ["Ni", "2e", 0.4861, 0.25, 0.1265], ["Ni", "2e", 0.4994, 0.25, 0.6235], ["Ni", "2e", 0.8257, 0.25, 0.4651], ["Ni", "2e", 0.8333, 0.25, 0.9512], ["Pt", "2e", 0.1675, 0.25, 0.7906]], "relaxed_in": "r²SCAN", "starting_structure": "a calculated one from the Alexandria database"}, "ground_state": {"method": "r²SCAN", "program": "dft", "energy_above_hull_meV_per_atom": 54, "magnetic_order": "ferromagnetic"}, "notes_on_the_results": {"notes": ["The plasma frequency is 2.47 eV at 17° from a and 3.09 across that direction, with a root mean square of 2.90.", "The resistivity times λ is 10.7 × 10⁻¹⁶ Ω m² along b, 12.9 at 17° from the normal to the ab plane and 18.6 at 17° from a, with a harmonic mean of 13.3.", "The mean plasma frequency is 2.12 eV for the majority spin and 1.97 eV for the minority spin, which add in squares. In these sums the two spins have 0.31 and 0.61 states per eV and atom, with root-mean-square velocities of 2.56 and 1.69 × 10⁵ m/s. With one relaxation time, the current's spin polarisation is 7%, in favour of the majority spin."]}, "run_times": {"this_property": ["r²SCAN single point with band energies, 16 runs (12 atoms, 672 k-points, spin-polarised): from 39 s (bands at 360 k-points) to 68 s (bands at 348 k-points) on 16 vCPUs (AMD EPYC), summing to 13 min.", "BoltzTraP2, band interpolation and Boltzmann transport, 4 runs (12 atoms): from 5 s (21 bands, 156 irreducible k-points) to 74 s (22 bands, 2,886 irreducible k-points) on 4 vCPUs, summing to 95 s.", "Together these used 3.7 vCPU-hours."]}}